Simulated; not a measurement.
{"material": "rutile TiO₂ with 1 Be for Ti and 1 W for Ti in 16 formula units, in the lowest arrangement found, stress-free", "wanted": "its energy against competing phases", "series": ["rutile TiO₂ with 1 Be for Ti in 16 formula units, made neutral, in the lowest arrangement found, stress-free: what makes it neutral changes", "rutile TiO₂ with n times 1 Be for Ti and 1 W for Ti, in the lowest arrangement found, stress-free: the share changes", "rutile TiO₂ with 1 M for Ti and 1 W for Ti in 16 formula units, in the lowest arrangement found, stress-free: M changes"], "method": "Plane-wave PAW DFT in VASP 6.6.1 (a patched build, r10), at 0 K and without spin, in a neutral periodic cell, Ti₁₄BeWO₃₂. It has a cutoff of 600 eV, mostly the GW potentials, a correction for Pulay stress, and 8 k-points, moved a quarter of a step off Γ. The learned potential PET-MAD relaxed all 6 distinct arrangements of the added and missing atoms. It then searched for distortions from 190 shaken starts, and PBEsol relaxed its lowest minimum. The arrangements had two searches, of which the second and longer favoured symmetric ones, and replaced the first only if PBEsol put it 3 meV per formula unit lower. Each functional relaxed the atoms and the lattice itself, and went on downhill wherever a vibration at Γ was unstable, alone or with a strain, whose stiffness was taken from the learned potential. So only distortions with this cell's period were tried. Each other phase has its own search and relaxations, in a cell and on a k-mesh of its own. The α-PbO₂-type cell had no test of its vibrations in DFT. HSE06's energies are for the r²SCAN+rVV10 structures, as PBEsol's on a fine k-mesh plus the hybrid's change from it on a coarse one.", "definitions": "A formula unit is that of the undoped host, TiO₂, with its share of any added or missing atoms. Energies have no zero-point or thermal part, and no surfaces. A cell's framework is the bonds of the cations on Ti's sites, up to 1.3 times each one's mean length. The cell counts as its phase while it keeps most of the ideal framework's bonds, gains few others, and keeps roughly its shape, so it may be tilted, distorted, or rebuilt around a dopant. Coordinations are Hoppe's effective ones.", "known_errors": ["Against measurements, where the first method is judged by marks that were set beforehand.", "The enthalpy from undoped rutile to anatase, brookite and α-PbO₂-type TiO₂, in r²SCAN+rVV10, PBEsol, the LDA and HSE06: 3 changes are off by 169%, 287%, 240% and 305% of their mean size (mark 50%); the sign is right in 0, 0, 0 and 0 of 3 (mark 100%). That misses.", "Every method here puts undoped anatase, brookite and α-PbO₂-type TiO₂ below rutile, though all three are measured to lie above it.", "In four cases, finer k-meshes moved these energies by up to 1.5 meV per formula unit (6% of that difference), and HSE06's by up to 4 meV (1% of that one).", "A doped cell is one arrangement, and not an average over them. So the arrangement, and the cell's shape, can decide the sign of a change, and of a trend with the share.", "The learned potential slightly favours polar forms. Of the first 135 cells that were searched again from another seed, two ended lower, by 1 and 4 meV per formula unit. "], "doubts": ["Some of these results are doubtful; see the notes after them."], "the anatase phase's energy over the rutile one's, in meV per formula unit": {"r²SCAN+rVV10": 29.5, "PBEsol": -19.5, "LDA": 6.0, "HSE06": -49.7, "methods_agree_on_the_sign": "no"}, "the α-PbO₂-type phase's energy over the rutile one's, in meV per formula unit": {"r²SCAN+rVV10": -8.9, "PBEsol": -2.5, "LDA": -12.5, "HSE06": 13.9, "methods_agree_on_the_sign": "no"}, "changes": {"from": "rutile TiO₂, stress-free", "the anatase phase's energy over the rutile one's, in meV per formula unit": {"r²SCAN+rVV10": 33.8, "PBEsol": 43.3, "LDA": 40.6, "HSE06": 41.6, "methods_agree_on_the_sign": "yes"}, "the α-PbO₂-type phase's energy over the rutile one's, in meV per formula unit": {"r²SCAN+rVV10": 17.7, "PBEsol": 19.9, "LDA": 16.0, "HSE06": 20.1, "methods_agree_on_the_sign": "yes"}}, "each_phase_in_r²SCAN+rVV10": {"rutile": {"space_group": "P1", "a_b_c_A": [4.583, 4.634, 2.944], "volume_per_formula_unit_A3": 31.26, "mean_bond_A_and_coordination": {"Ti": [1.944, 5.7], "W": [1.893, 5.3], "Be": [1.64, 3.8]}, "framework's_bonds": {"ideal": 96, "lost": 3, "new": 1}, "largest_shift_from_an_ideal_site_A": 1.56, "HSE06_gap_eV": 3.54}, "anatase": {"space_group": "P1", "a_b_c_A": [3.772, 3.801, 9.466], "volume_per_formula_unit_A3": 33.92, "mean_bond_A_and_coordination": {"Ti": [1.943, 5.9], "W": [1.877, 5.3], "Be": [1.567, 3.0]}, "framework's_bonds": {"ideal": 96, "lost": 3, "new": 0}, "largest_shift_from_an_ideal_site_A": 0.87, "HSE06_gap_eV": 3.59}, "α-PbO₂-type": {"space_group": "P1", "a_b_c_A": [4.535, 5.511, 4.89], "volume_per_formula_unit_A3": 30.55, "mean_bond_A_and_coordination": {"Ti": [1.938, 5.5], "W": [1.89, 5.5], "Be": [1.647, 3.7]}, "framework's_bonds": {"ideal": 96, "lost": 3, "new": 1}, "largest_shift_from_an_ideal_site_A": 1.22, "HSE06_gap_eV": 3.97}}, "notes_on_the_results": {"doubts": ["The rutile cell is partly rebuilt, since its framework has 1 bond that the ideal phase lacks.", "The α-PbO₂-type cell is partly rebuilt, since its framework has 1 bond that the ideal phase lacks."]}, "run_times": ["a search with the learned potential PET-MAD, 3 runs (48 atoms): 243 to 339 s each on 16 vCPUs (AMD EPYC).", "a search with the learned potential PET-MAD, 3 runs (48 atoms): 306 to 314 s each on 32 vCPUs (AMD EPYC, Intel Xeon).", "PBEsol relaxation in VASP, 11 runs (48 atoms): 172 to 626 s each on 32 vCPUs (AMD EPYC, Intel Xeon).", "PBEsol forces on displaced atoms in VASP, 35 runs (48 atoms): 1,026 to 4,202 s each on 32 vCPUs (AMD EPYC, Intel Xeon).", "r²SCAN+rVV10 relaxation in VASP, 5 runs (48 atoms): 816 to 1,629 s each on 32 vCPUs (AMD EPYC, Intel Xeon).", "PBEsol permittivity and Born charges by perturbation theory in VASP, 3 runs (48 atoms): 2,552 to 4,481 s each on 32 vCPUs (AMD EPYC, Intel Xeon).", "r²SCAN+rVV10 forces on displaced atoms in VASP, 23 runs (48 atoms): 713 to 1,693 s each on 32 vCPUs (AMD EPYC, Intel Xeon).", "r²SCAN+rVV10 relaxation under constant forces in VASP, 4 runs (48 atoms): 1,738 to 2,366 s each on 32 vCPUs (AMD EPYC).", "r²SCAN+rVV10 levels on a fine mesh in VASP (48 atoms): 1,070 s on 32 vCPUs (Intel Xeon).", "PBEsol relaxation under constant forces in VASP, 2 runs (48 atoms): 888 to 1,316 s each on 32 vCPUs (AMD EPYC).", "PBEsol levels on a fine mesh in VASP, 4 runs (48 atoms): 522 to 923 s each on 32 vCPUs (AMD EPYC, Intel Xeon).", "LDA relaxation in VASP, 3 runs (48 atoms): 326 to 977 s each on 32 vCPUs (AMD EPYC, Intel Xeon).", "LDA forces on displaced atoms in VASP, 12 runs (48 atoms): 337 to 2,035 s each on 32 vCPUs (AMD EPYC, Intel Xeon).", "LDA permittivity and Born charges by perturbation theory in VASP (48 atoms): 3,249 s on 32 vCPUs (Intel Xeon).", "LDA relaxation under constant forces in VASP, 2 runs (48 atoms): 574 to 669 s each on 32 vCPUs (AMD EPYC, Intel Xeon).", "LDA levels on a fine mesh in VASP (48 atoms): 592 s on 32 vCPUs (Intel Xeon).", "HSE06 single point in VASP, 3 runs (48 atoms): 2,085 to 2,523 s each on 32 vCPUs (AMD EPYC, Intel Xeon).", "dielectric-dependent hybrid single point in VASP (48 atoms): 1,774 s on 32 vCPUs (AMD EPYC)."]}